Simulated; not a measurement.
{"material": "amorphous SiO₂/largely crystalline HfO₂ with an oxide layer of 75% Zr and 25% Nd", "family": "dipole layers between amorphous silica and largely crystalline hafnia", "design": {"dopant": "Zr", "codopant": "Nd", "share": 25}, "added_cations_1e14_per_cm2": {"Nd": 1.81, "Zr": 5.44}, "method": "Learned potentials made this structure. NEP89 quenched the two films, and PET-MAD relaxed them, and then, with every mass set to 25 u, melted the middle of the stack at 5000 K, held it at 3200 K for 4.5 ps, cooled it to 1400 K in 9 ps and then to 100 K, and relaxed it. r²SCAN in our DFT code at 500 eV (PAW, Γ point, dipole correction) then relaxed it for up to 12 steps, towards 0.12 eV/Å. Atoms tagged 0 stayed where the potentials put them, and those tagged 2 moved as one body. The undoped stacks' and crystalline oxides' values were calculated beforehand in our DFT code, with the same PAW files. A threshold shift is the vacuum step of a blank, which is the same stack with a layer of HfO₂, less this stack's. The learned potential is poor for open 4f shells, so it melted La in place of Nd, and only the DFT relaxation tells the two apart. There Nd is trivalent, with its 4f electrons held in the core, so their levels are left out of the gap.", "check_against_measurements": "This method missed its check: for six elements, differences between mean shifts were 0.32 V off, where 0.25 was allowed and predicting no change gives 0.44. That supports a large change's direction, and not its size. The other quantities are unchecked. No measured shift was compared for Nd. No measured shift was compared for Zr.", "limits": "There is no silicon channel, gate metal or fixed charge, and the layer was put at the interface by hand. The potentials have no explicit long-range electrostatics. PET-MAD's energies favour large dipoles more than r²SCAN's do, so it probably exaggerates differences between layers. The slab's free faces can set its gap. The melt's height is fixed by an assumed volume for each oxide, which the added thickness mostly repeats.", "note": "This is one small glass. Its step scatters from glass to glass by 0.6 to 1.2 V, depending on the layer, so only the mean of many is a prediction. A state's shares are as our DFT code divides it among the atoms, and another division would give other shares.", "caution": "Some of these results are doubtful; see the notes after them.", "zero_of_the_shifts": "The blank only adds HfO₂ to HfO₂, which should shift nothing, yet its vacuum step lies 0.26 ± 0.05 V from that of the stack with no layer, for an unknown cause. So the zero of these shifts is unsure by about that much, and those from the blank were mostly more negative than the measured ones. This layer's mean shift is negative from the blank and positive from the stack with no layer, so the calculation doesn't show which way it moves a threshold.", "threshold_shift_of_all_cells_V": {"mean": -0.208, "standard_error": 0.073, "cells": 128, "mean_from_the_stack_with_no_layer": 0.056}, "r2SCAN": {"vacuum_step_hafnia_less_silica_eV": -0.926, "slab_gap_eV": 4.313, "highest_filled_state_shares": {"Si": 0.0, "O": 0.95, "Hf": 0.03, "Zr": 0.01, "Nd": 0.0}, "lowest_empty_state_shares": {"Si": 0.01, "O": 0.44, "Hf": 0.22, "Zr": 0.15, "Nd": 0.18}, "threshold_shift_V": -0.6, "largest_force_left_eV_per_angstrom": 0.096, "dopants": {"Nd": {"effective_coordination_number": 5.29, "oxygen_bond_angstrom": 2.391, "share_of_its_oxygens_on_Si": 0.27, "share_of_its_oxygens_on_Hf": 0.64}, "Zr": {"effective_coordination_number": 5.4, "oxygen_bond_angstrom": 2.082, "share_of_its_oxygens_on_Si": 0.31, "share_of_its_oxygens_on_Hf": 0.54}}, "Si_O_Si_bridges": 44, "oxygens_on_one_Si": 8, "O_O_bonds": 0}, "structure_from_the_learned_potentials": {"cell_angstrom": [10.5, 10.5, 29.0], "elements": "Si Si O O Si O Si O Si Si O O O O O O Si O O Si O O Si O O O O O Si O O O O Si O O Si Si O O Si O Si Si O O Si Si O O O O O O Si O O O O O O O Si O O Si O Si Si O O Si O O O Hf Hf O Hf Hf O Hf Hf O O O O O O Hf O O O O O O O O O Hf Hf O O O Hf Hf O O O Hf O O O O Hf O Hf O O Hf Hf O Hf Hf Hf Hf O O O O O Hf O Hf O O O O O Hf O O O Hf O Zr O Nd O Zr Zr O O Zr O O O O Nd Zr O O O O Zr O O", "tags": "10101111000111100010000110110000000110011110001110101001110001100001000111221222111212212211122122212112111212222121112212112121112222112121112211111111111111111111111", "positions_angstrom": [[0.484, 1.06, 12.326], [3.743, 7.962, 6.079], [8.04, 0.595, 10.577], [6.683, 7.696, 7.974], [8.777, 9.92, 11.396], [1.212, 7.744, 9.416], [6.525, 0.992, 10.241], [2.739, 5.641, 9.161], [7.82, 4.75, 7.132], [2.595, 2.684, 7.409], [5.491, 1.182, 6.246], [1.242, 7.941, 12.178], [7.212, 6.347, 12.99], [3.223, 9.23, 20.218], [5.67, 10.112, 10.404], [7.615, 5.301, 8.651], [2.109, 6.927, 8.389], [10.08, 1.79, 8.245], [6.774, 6.846, 10.422], [6.416, 6.373, 8.859], [4.412, 10.348, 8.208], [3.906, 3.559, 7.728], [4.159, 0.345, 6.671], [5.993, 2.113, 11.303], [5.517, 5.703, 16.676], [9.396, 4.462, 6.969], [3.584, 3.012, 12.372], [3.76, 1.308, 10.387], [6.806, 7.455, 6.363], [1.114, 6.364, 7.257], [6.284, 1.548, 8.742], [2.072, 2.208, 8.845], [2.573, 7.153, 5.227], [4.028, 4.717, 8.849], [5.128, 5.672, 8.196], [9.568, 0.205, 12.607], [0.098, 8.857, 9.111], [6.64, 1.864, 7.177], [7.368, 5.939, 6.107], [0.685, 2.323, 13.291], [2.379, 9.088, 12.072], [3.516, 8.775, 13.159], [0.173, 6.792, 12.718], [9.496, 8.738, 6.435], [3.752, 9.564, 5.779], [1.523, 3.654, 6.735], [4.394, 9.099, 14.474], [0.775, 1.308, 9.216], [4.501, 3.979, 10.194], [0.493, 5.216, 5.039], [7.801, 8.792, 12.063], [6.892, 3.44, 6.9], [5.957, 2.259, 16.522], [9.544, 8.254, 7.996], [1.056, 6.641, 5.665], [9.774, 9.156, 10.433], [0.951, 10.226, 8.83], [0.401, 1.529, 10.763], [3.296, 7.754, 7.644], [2.926, 1.389, 6.518], [8.011, 1.134, 6.779], [3.139, 9.276, 10.597], [4.442, 2.616, 11.091], [10.473, 7.84, 5.482], [5.292, 7.533, 5.747], [9.605, 1.288, 6.751], [10.063, 10.273, 6.369], [4.154, 10.319, 9.844], [0.107, 3.94, 6.031], [7.954, 8.522, 5.892], [10.096, 2.412, 5.643], [7.783, 7.101, 11.718], [0.517, 9.242, 20.328], [8.413, 2.28, 20.004], [1.874, 4.014, 22.144], [8.594, 0.513, 23.526], [9.788, 0.572, 16.618], [4.592, 7.519, 21.95], [3.347, 0.515, 23.535], [6.008, 2.264, 22.425], [8.114, 5.957, 16.003], [1.845, 9.198, 18.761], [9.668, 0.596, 19.888], [9.845, 4.017, 21.939], [3.222, 2.286, 19.744], [9.844, 0.516, 21.943], [4.643, 2.268, 23.902], [5.754, 9.305, 20.279], [4.593, 0.519, 21.947], [0.761, 5.765, 22.425], [0.565, 3.878, 18.332], [0.346, 7.791, 18.177], [0.427, 2.222, 20.321], [9.842, 7.516, 21.94], [1.873, 7.517, 22.145], [8.289, 7.625, 17.977], [9.891, 2.268, 23.899], [7.451, 9.266, 23.949], [7.451, 5.761, 23.954], [6.992, 9.266, 18.498], [6.008, 9.265, 22.427], [3.101, 4.238, 17.956], [8.494, 9.296, 19.94], [2.201, 2.265, 23.961], [9.553, 7.529, 19.761], [6.932, 2.312, 18.494], [0.492, 5.84, 20.136], [2.202, 9.266, 23.96], [2.892, 7.491, 18.318], [3.346, 7.515, 23.537], [7.123, 0.515, 22.134], [4.593, 4.022, 21.95], [1.873, 0.515, 22.147], [0.507, 5.815, 16.633], [0.76, 2.265, 22.429], [5.73, 2.255, 20.285], [6.886, 5.864, 18.262], [3.18, 5.713, 20.044], [9.892, 9.261, 23.9], [8.597, 7.512, 23.526], [9.626, 3.936, 19.772], [7.45, 2.263, 23.948], [4.332, 0.511, 19.918], [4.356, 7.451, 19.852], [0.76, 9.264, 22.428], [1.697, 5.766, 18.438], [7.123, 4.015, 22.135], [9.559, 9.31, 15.786], [5.748, 5.791, 20.207], [5.171, 0.078, 14.398], [7.12, 7.513, 22.142], [3.346, 4.015, 23.536], [9.892, 5.762, 23.896], [8.596, 4.012, 23.524], [8.404, 0.631, 18.113], [0.557, 0.362, 18.332], [4.643, 5.766, 23.911], [0.628, 2.067, 16.418], [2.2, 5.766, 23.956], [4.326, 4.051, 19.837], [9.39, 6.74, 11.648], [8.351, 3.794, 17.935], [4.645, 9.268, 23.906], [6.006, 5.763, 22.433], [5.775, 4.004, 18.418], [2.026, 2.262, 17.963], [5.716, 0.531, 18.438], [9.736, 3.882, 16.068], [3.136, 0.223, 18.164], [9.703, 7.295, 16.228], [2.085, 3.827, 13.353], [10.118, 7.108, 14.216], [8.477, 5.733, 19.701], [4.719, 0.472, 16.538], [8.644, 1.54, 15.382], [5.552, 7.962, 14.537], [5.799, 7.603, 18.416], [6.61, 9.745, 16.53], [7.464, 10.207, 14.491], [4.583, 3.877, 16.19], [2.759, 4.197, 15.076], [1.696, 0.009, 12.456], [3.598, 9.347, 15.855], [3.415, 2.076, 16.509], [6.361, 6.118, 14.796], [0.988, 5.379, 12.739], [5.453, 4.436, 14.471]]}, "structure_after_r2SCAN": {"cell_angstrom": [10.5, 10.5, 29.0], "elements": "Si Si O O Si O Si O Si Si O O O O O O Si O O Si O O Si O O O O O Si O O O O Si O O Si Si O O Si O Si Si O O Si Si O O O O O O Si O O O O O O O Si O O Si O Si Si O O Si O O O Hf Hf O Hf Hf O Hf Hf O O O O O O Hf O O O O O O O O O Hf Hf O O O Hf Hf O O O Hf O O O O Hf O Hf O O Hf Hf O Hf Hf Hf Hf O O O O O Hf O Hf O O O O O Hf O O O Hf O Zr O Nd O Zr Zr O O Zr O O O O Nd Zr O O O O Zr O O", "tags": "10101111000111100010000110110000000110011110001110101001110001100001000111221222111212212211122122212112111212222121112212112121112222112121112211111111111111111111111", "positions_angstrom": [[0.496, 0.976, 12.321], [3.743, 7.962, 6.079], [7.998, 0.603, 10.661], [6.683, 7.696, 7.974], [8.751, 9.897, 11.419], [1.195, 7.741, 9.399], [6.501, 1.006, 10.255], [2.738, 5.641, 9.156], [7.82, 4.75, 7.132], [2.595, 2.684, 7.409], [5.491, 1.182, 6.246], [1.128, 7.924, 11.998], [7.116, 6.244, 12.869], [2.718, 8.945, 20.074], [5.651, 10.12, 10.412], [7.615, 5.301, 8.651], [2.109, 6.927, 8.389], [10.08, 1.79, 8.245], [6.718, 6.875, 10.394], [6.416, 6.373, 8.859], [4.412, 10.348, 8.208], [3.906, 3.559, 7.728], [4.159, 0.345, 6.671], [5.947, 2.123, 11.309], [5.496, 5.395, 16.52], [9.396, 4.462, 6.969], [3.486, 3.004, 12.331], [3.736, 1.299, 10.374], [6.806, 7.455, 6.363], [1.114, 6.364, 7.257], [6.284, 1.548, 8.742], [2.072, 2.208, 8.845], [2.573, 7.153, 5.227], [4.028, 4.717, 8.849], [5.128, 5.672, 8.196], [9.598, 0.118, 12.612], [0.083, 8.855, 9.112], [6.64, 1.864, 7.177], [7.368, 5.939, 6.107], [0.662, 2.245, 13.28], [2.326, 8.999, 11.969], [3.42, 8.458, 13.002], [0.136, 6.757, 12.584], [9.496, 8.738, 6.435], [3.752, 9.564, 5.779], [1.523, 3.654, 6.735], [4.219, 8.782, 14.36], [0.777, 1.298, 9.214], [4.494, 3.973, 10.188], [0.493, 5.216, 5.039], [7.767, 8.759, 12.089], [6.892, 3.44, 6.9], [5.681, 1.923, 16.411], [9.544, 8.254, 7.996], [1.056, 6.641, 5.665], [9.69, 9.156, 10.387], [0.944, 10.217, 8.827], [0.415, 1.48, 10.766], [3.296, 7.754, 7.644], [2.926, 1.389, 6.518], [8.011, 1.134, 6.779], [3.118, 9.253, 10.528], [4.395, 2.615, 11.084], [10.473, 7.84, 5.482], [5.292, 7.533, 5.747], [9.605, 1.288, 6.751], [10.063, 10.273, 6.369], [4.141, 10.316, 9.835], [0.107, 3.94, 6.031], [7.954, 8.522, 5.892], [10.096, 2.412, 5.643], [7.732, 7.072, 11.678], [0.026, 8.922, 20.18], [7.923, 2.001, 19.906], [1.372, 3.704, 22.014], [8.092, 0.203, 23.396], [9.396, 0.306, 16.486], [4.09, 7.208, 21.82], [2.845, 0.205, 23.405], [5.506, 1.954, 22.295], [8.103, 5.616, 15.49], [1.355, 8.917, 18.612], [9.202, 0.322, 19.746], [9.343, 3.707, 21.81], [2.717, 1.942, 19.608], [9.342, 0.206, 21.814], [4.141, 1.958, 23.772], [5.256, 8.992, 20.151], [4.091, 0.209, 21.818], [0.259, 5.455, 22.296], [0.043, 3.542, 18.184], [-0.16, 7.558, 17.969], [-0.075, 1.932, 20.214], [9.34, 7.206, 21.811], [1.371, 7.207, 22.016], [7.768, 7.16, 17.856], [9.389, 1.958, 23.77], [6.949, 8.956, 23.82], [6.948, 5.451, 23.825], [6.496, 8.874, 18.341], [5.506, 8.955, 22.298], [2.61, 3.912, 17.856], [8.022, 9.003, 19.714], [1.698, 1.955, 23.831], [9.088, 7.229, 19.6], [6.47, 1.992, 18.402], [0.02, 5.545, 19.964], [1.7, 8.956, 23.83], [2.376, 7.182, 18.202], [2.844, 7.205, 23.407], [6.621, 0.205, 22.004], [4.091, 3.712, 21.82], [1.371, 0.205, 22.017], [0.19, 5.472, 16.464], [0.258, 1.955, 22.299], [5.227, 1.944, 20.157], [6.414, 5.511, 18.37], [2.698, 5.395, 19.926], [9.39, 8.951, 23.77], [8.095, 7.201, 23.397], [9.152, 3.648, 19.678], [6.948, 1.952, 23.819], [3.855, 0.192, 19.777], [3.82, 7.158, 19.741], [0.257, 8.954, 22.299], [1.253, 5.415, 18.292], [6.621, 3.705, 22.005], [9.043, 9.052, 15.678], [5.245, 5.448, 20.115], [4.887, -0.188, 14.28], [6.618, 7.203, 22.012], [2.844, 3.705, 23.406], [9.39, 5.452, 23.767], [8.094, 3.702, 23.395], [8.006, 0.459, 17.957], [0.12, 0.1, 18.204], [4.141, 5.456, 23.782], [0.28, 1.772, 16.231], [1.698, 5.456, 23.826], [3.79, 3.696, 19.722], [9.323, 6.698, 11.562], [7.802, 3.639, 17.898], [4.143, 8.958, 23.776], [5.504, 5.453, 22.303], [5.208, 3.662, 18.266], [1.65, 1.968, 17.724], [5.274, 0.21, 18.323], [9.247, 3.581, 16.079], [2.692, -0.08, 17.958], [9.471, 7.008, 15.982], [1.98, 3.799, 13.316], [10.149, 7.114, 14.087], [8.0, 5.448, 19.757], [4.34, 0.185, 16.394], [8.292, 1.316, 15.256], [5.429, 7.707, 14.44], [5.257, 7.266, 18.328], [6.221, 9.469, 16.429], [7.143, 9.964, 14.408], [4.44, 3.606, 16.076], [2.724, 4.178, 15.007], [1.727, -0.066, 12.445], [3.343, 9.0, 15.695], [3.127, 1.847, 16.333], [6.233, 5.81, 14.62], [0.944, 5.347, 12.596], [5.396, 4.078, 14.362]]}, "notes_on_the_results": {"known_limit": "Where our DFT code holds a lanthanide's 4f shell in the core, it uses pslibrary's PAW files with an added f projector. That projector was set by agreement with VASP, so a repeat in VASP isn't wholly independent. "}, "run_times": ["melt and quench of 2 cells with the learned potential PET-MAD, 64 runs (167 atoms): 2,151 to 5,577 s each on 4 vCPUs (AMD EPYC, Intel Xeon).", "r²SCAN relaxation in our DFT code, 128 runs (167 atoms): 138 to 775 s each on 16 vCPUs (AMD EPYC, Intel Xeon).", "HSE06 single point in our DFT code, 4 runs (167 atoms): 468 to 963 s each on 16 vCPUs (AMD EPYC, Intel Xeon)."]}